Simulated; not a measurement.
{"formula": "PdInSn", "space_group": "Fmmm", "property": "electric field gradients and quadrupole couplings", "method": {"name": "r²SCAN", "program": "our DFT code", "known_error": "In our tests on 74 crystals, 83 quadrupole couplings of various elements lay typically 10% from the measured ones, and within 25% four times in five, though small ones can be far off."}, "notes": ["The gradients are for atoms at rest. Vzz is the tensor's principal value of largest size. A coupling is the size of eQVzz/h, for the isotope's tabulated quadrupole moment Q (Stone, IAEA, INDC(NDS)-0833, 2021).", "Spin–orbit coupling is left out, which can move the gradients at and beside In and Sn. In our tests it moved some heavy elements' by next to nothing, and Bi's in Bi₂Se₃ by over half.", "The gradient at Pd is what is left of large parts that cancel. In our repeats of gradients over 0.3 × 10²¹ V/m² that passed our other checks, our DFT code's and VASP's sizes differed by over a quarter at 3 of 36 sites of Pd and 12 of 55 of Pt."], "caution": "Some of these results are doubtful; see the notes after them.", "structure": {"cell": {"a": 5.67, "b": 9.212, "c": 9.447}, "sites": [["Pd", "8f", 0.25, 0.25, 0.25], ["In", "8h", 0, 0.1618, 0], ["Sn", "8i", 0, 0, 0.3408]], "relaxed_in": "r²SCAN", "starting_structure": "a calculated one, made by putting other elements into a structure from the Materials Project or the Crystallography Open Database and relaxing it with the learned potential PET-OMat"}, "values": {"sites": {"Pd": {"Vzz_1e21_V_per_m2": -5.0, "asymmetry": 0.21, "isotope": "105Pd", "quadrupole_coupling_size_MHz": 79.8, "highest_NQR_line_MHz": 23.7}, "In": {"Vzz_1e21_V_per_m2": -5.74, "asymmetry": 0.42, "Vzz_axis": "along c", "isotope": "115In", "quadrupole_coupling_size_MHz": 107, "highest_NQR_line_MHz": 17.6}, "Sn": {"Vzz_1e21_V_per_m2": -10.2, "asymmetry": 0.61}}}, "ground_state": {"method": "r²SCAN", "program": "our DFT code", "energy_above_hull_meV_per_atom": 70, "magnetic_order": "none"}, "notes_on_the_results": {"notes": ["At In, a coarser mesh of k-points changes the gradient by 5%.", "By Löwdin's projections, In's p orbital along the axis of Vzz holds 0.70 electrons, and the two across it 0.62 each on average. These counts move charge from anions to cations, so they compare only between sites with like neighbours, and to about 0.03 electron. In our tests an imbalance of under 0.2 electron followed the gradient poorly.", "At Pd and Sn, a coarser mesh of k-points may change the gradient by up to a quarter, or by 0.04 × 10²¹ V/m² where it is small.", "The remaining notes are on the crystal's structure and ground state.", "The crystal lies 70 meV per atom above another structure of this formula, one from Alexandria in space group F-43m."]}, "run_times": {"this_property": ["Our DFT code, r²SCAN single point with electric field gradients, 2 runs (6 atoms): 8 s (12×12×12 k-mesh) and 15 s (15×15×15 k-mesh) on 16 vCPUs (AMD EPYC).", "Our DFT code, r²SCAN single point (6 atoms, 9×9×9 k-mesh): 23 s on 4 vCPUs (Intel Xeon).", "Together these used 7.7 vCPU-minutes."]}}